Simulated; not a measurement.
{"formula": "RbCu2VS4", "space_group": "Ama2", "property": "relaxed structure and ground state", "method": {"name": "PBE+D3", "program": "dft", "in_general": "The crystal is relaxed with density functional theory in a plane-wave PAW code, using PBE+D3, with spin. That is PBE, a GGA functional, with the D3(BJ) correction for dispersion forces. DFT starts from a learned potential's guess (PET-MAD or PET-OMat) where that lies near the starting structure, and from the starting structure too where the guess goes far. A few collinear magnetic orders are tried wherever a moment survives, and the relaxation keeps the starting symmetry unless such an order lowers it. All this is at 0 K, for perfectly ordered crystals, without zero-point energy, spin–orbit coupling or a Hubbard U."}, "values": {"volume_Å3_per_atom": 21.87, "density_g_per_cm3": 3.72, "formation_energy_eV_per_atom": -0.811, "band_gap_eV": 1.11, "least_direct_gap_eV": 1.22, "magnetic_order": "none"}, "structure": {"cell": {"a": 7.263, "b": 17.996, "c": 5.354}, "sites": [["Rb", "4b", 0.25, 0.1822, 0], ["Cu", "4a", 0, 0, 0.2678], ["Cu", "4b", 0.25, 0.3937, 0.2476], ["V", "4b", 0.25, 0.3912, 0.7483], ["S", "4b", 0.25, 0.2943, 0.511], ["S", "4b", 0.25, 0.493, 0.5107], ["S", "8c", 0.0035, 0.3916, 0.9849]], "relaxed_in": "PBE+D3", "starting_structure": "a measured one from the Crystallography Open Database", "before_relaxation": {"space_group": "Ama2", "cell": {"a": 7.382, "b": 18.187, "c": 5.413}, "sites": [["Rb", "4b", 0.25, 0.1822, 0], ["Cu", "4a", 0, 0, 0.2703], ["Cu", "4b", 0.25, 0.3943, 0.2479], ["V", "4b", 0.25, 0.3911, 0.7486], ["S", "4b", 0.25, 0.296, 0.5118], ["S", "4b", 0.25, 0.4924, 0.5159], ["S", "8c", 0.0076, 0.3908, 0.9807]]}}, "measured": ["Measured at an unlisted temperature: a = 7.382 Å, b = 18.187 Å and c = 5.413 Å (Tillinski et al., Acta Crystallographica C, 2001; COD 2011900). The relaxed volume is 3.7% smaller. In the measured cell, the relaxed fractional coordinates put every atom within 0.05 Å of its measured place."], "notes_on_the_results": {"notes": ["Relaxed RbCu₂VS₄: space group Ama2, 16 atoms in the primitive cell, 21.87 Å³ per atom, 3.72 g/cm³", "Neighbours: Rb has 9 S at 3.31 to 3.66 Å [2 more S at 4.17 Å]. Cu1 and Cu2 have 4 S at 2.27 to 2.28 Å and 2 V at 2.67 to 2.68 Å [CuS₄ tetrahedron, angles 103 to 118°]. V has 4 S (1 at 2.16, 2 at 2.19 and 1 at 2.23 Å) and 4 Cu (3 at 2.67 and 1 at 2.68 Å) [VS₄ tetrahedron]. S1 has 1 V at 2.16 Å, 1 Cu at 2.28 Å (V–S–Cu 74°) and 4 Rb (1 at 3.31, 1 at 3.40 and 2 at 3.66 Å). S2 has 1 V at 2.23 Å, 3 Cu at 2.28 Å and 1 Rb at 3.41 Å. S3 has 1 V at 2.19 Å, 2 Cu at 2.27 and 2.28 Å and 2 Rb at 3.45 and 3.57 Å. The shortest Cu–Cu distance is 3.63 Å and Rb–V 4.00 Å.", "Formation energy: −0.811 eV per atom, from bcc Rb (space group Im-3m), fcc Cu (space group Fm-3m), bcc V (space group Im-3m) and orthorhombic S₈ (space group Fddd).", "Magnetism: no moments survive from a start with parallel spins.", "Band gap (PBE+D3): 1.11 eV, indirect, from the zone-boundary point k = (0, 0.5, 0.5) to Γ. The least direct gap is 1.22 eV, at the zone-boundary point k = (0, 0.5, 0.5). Here k is in the reciprocal axes of the conventional cell."]}, "run_times": {"this_calculation": ["PBE+D3 single point, 2 runs (16 atoms): 22 s (36 k-points, spin-polarised) and 31 s (135 k-points) on 4 vCPUs (Intel Xeon).", "PBE+D3 relaxation (16 atoms, 36 k-points, 6 steps): 29 s on 4 vCPUs (Intel Xeon).", "PBE+D3 single point with band energies, 3 runs (16 atoms, 36 k-points): from 17 s (bands at 7 k-points) to 47 s (bands at 63 k-points) on 4 vCPUs (Intel Xeon), summing to 1.7 min.", "s-dftd3, D3 dispersion energies at several volumes (16 atoms): 1 s on 4 vCPUs (AMD EPYC).", "Together these used 12 vCPU-minutes."]}}